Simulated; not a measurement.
{"formula": "Rb4NaF6", "space_group": "R-3c", "property": "electric field gradients and quadrupole couplings", "method": {"name": "r²SCAN", "program": "dft", "known_error": "In our tests on 74 crystals, none a known magnet or with a U, 83 quadrupole couplings lay typically 10% from the measured ones, but small ones can be far off, and in four salts with nearly degenerate d orbitals Fe's Mössbauer splittings were mostly 1.6 to 3 times too large."}, "notes": ["The gradients are for atoms at rest. Vzz is the tensor's principal value of largest size. A coupling is the size of eQVzz/h, for the isotope's tabulated quadrupole moment Q (Stone, IAEA, INDC(NDS)-0833, 2021). A site's number counts its element's sites in the structure's order.", "The gradients are those of the magnetic state, whose order, uneven filling of the orbitals or slight distortion can give a site a gradient or an asymmetry that the structure's symmetry forbids. Where it makes a site's atoms differ, the largest is given. An NQR line leaves out the hyperfine field of that order, which would split it.", "The remaining notes are on the crystal's structure and ground state.", "r²SCAN can give a metal moments that are too large, or that the real one lacks, and can choose the wrong order."], "caution": "Some of these results are doubtful; see the notes after them.", "structure": {"cell": {"a": 10.479, "c": 13.529}, "sites": [["Rb", "6a", 0, 0, 0.25], ["Rb", "18e", 0.3702, 0, 0.25], ["Na", "6b", 0, 0, 0], ["F", "36f", 0.0201, 0.1862, 0.3991]], "relaxed_in": "r²SCAN", "starting_structure": "a calculated one from the Alexandria database"}, "values": {"sites": {"Rb1": {"Vzz_1e21_V_per_m2": -9.76, "asymmetry": 0.0, "isotope": "87Rb", "quadrupole_coupling_size_MHz": 31.5, "highest_NQR_line_MHz": 15.7}, "Rb2": {"Vzz_1e21_V_per_m2": -2.72, "asymmetry": 0.74, "isotope": "87Rb", "quadrupole_coupling_size_MHz": 8.8, "highest_NQR_line_MHz": 4.79}, "Na": {"Vzz_1e21_V_per_m2": -0.06, "asymmetry": 0.0, "Vzz_axis": "along c", "isotope": "23Na", "quadrupole_coupling_size_MHz": 0.15, "highest_NQR_line_MHz": 0.075}, "F": {"Vzz_1e21_V_per_m2": 7.12, "asymmetry": 0.08}}}, "ground_state": {"method": "r²SCAN", "program": "dft", "energy_above_hull_meV_per_atom": 46, "magnetic_order": "ferromagnetic", "kind_of_order_is_decided_in_this_method": false}, "notes_on_the_results": {"notes": ["At Rb1, Rb2 and F, a coarser mesh of k-points may change the gradient by up to a quarter, or by 0.04 × 10²¹ V/m² where it is small.", "The remaining notes are on the crystal's structure and ground state.", "The magnetic order is undecided, since the lowest states are too close to rank with confidence.", "The ground state's Fermi level lies less than 0.1 eV below a gap of about 6.8 eV, with 2 holes between them for every 22 atoms. The crystal's carriers and moments are those of holes in its anions' p bands. A functional without exact exchange spreads such holes too far, and so can a hybrid on the same symmetric structure. A real crystal would probably trap them, on single anions or in bonds between two, and not be a magnetic metal."]}, "run_times": {"this_property": ["r²SCAN single point with electric field gradients, 2 runs (22 atoms, spin-polarised): 66 s (500 k-points) and 89 s (256 k-points) on 16 vCPUs (Intel Xeon)."]}}